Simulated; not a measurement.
{"formula": "K2Np2VS6", "space_group": "C2/m", "property": "electric field gradients and quadrupole couplings", "method": {"name": "r²SCAN+rVV10", "program": "dft", "known_error": "In our tests on 74 crystals, none a known magnet or with a U, 83 quadrupole couplings lay typically 10% from the measured ones, but small ones can be far off, and in four salts with nearly degenerate d orbitals Fe's Mössbauer splittings were mostly 1.6 to 3 times too large."}, "notes": ["The gradients are for atoms at rest. Vzz is the tensor's principal value of largest size. A coupling is the size of eQVzz/h, for the isotope's tabulated quadrupole moment Q (Stone, IAEA, INDC(NDS)-0833, 2021). A site's number counts its element's sites in the structure's order.", "Spin–orbit coupling is left out, which can move the gradients at and beside Np. In our tests it moved some heavy elements' by next to nothing, and Bi's in Bi₂Se₃ by over half.", "The gradients are those of the magnetic state, whose order, uneven filling of the orbitals or slight distortion can give a site a gradient or an asymmetry that the structure's symmetry forbids. Where it makes a site's atoms differ, the largest is given. An NQR line leaves out the hyperfine field of that order, which would split it.", "The remaining notes are on the crystal's structure and ground state.", "A partly filled 5f shell has several states in r²SCAN, and a calculation can end in one that is up to 0.1 eV per atom above the lowest, with another gap and another ranking of the magnetic orders.", "The ground state's moments on neptunium are the spins alone, without the orbital moments that spin–orbit coupling brings. The real moments on neptunium, and their order, may be quite different, or they may vanish.", "r²SCAN puts the filled 5f levels of neptunium too high and the empty ones too low, so the real gap may be much wider than r²SCAN's.", "r²SCAN+rVV10 can choose the wrong magnetic order, or give one to a crystal that really has none."], "caution": "The crystal's structure or ground state is in some doubt; see the notes after the results.", "values": {"sites": {"K": {"Vzz_1e21_V_per_m2": -2.01, "asymmetry": 0.05, "isotope": "39K", "quadrupole_coupling_size_MHz": 2.93, "highest_NQR_line_MHz": 1.47}, "Np": {"Vzz_1e21_V_per_m2": null}, "V": {"Vzz_1e21_V_per_m2": -2.04, "asymmetry": 0.31, "Vzz_axis": "at 45° to its shortest bond (to S)", "isotope": "51V", "quadrupole_coupling_size_MHz": 2.56, "highest_NQR_line_MHz": 0.544}, "S1": {"Vzz_1e21_V_per_m2": 2.59, "asymmetry": 0.13, "isotope": "33S", "quadrupole_coupling_size_MHz": 4.34, "highest_NQR_line_MHz": 2.18}, "S2": {"Vzz_1e21_V_per_m2": 2.78, "asymmetry": 0.12, "isotope": "33S", "quadrupole_coupling_size_MHz": 4.66, "highest_NQR_line_MHz": 2.34}}}, "structure": {"cell": {"a": 6.729, "b": 11.522, "c": 7.758, "beta": 106.84}, "sites": [["K", "4g", 0, 0.1686, 0], ["Np", "4h", 0, 0.3335, 0.5], ["V", "2c", 0, 0, 0.5], ["S", "4i", 0.2486, 0, 0.3063], ["S", "8j", 0.2248, 0.1588, 0.6953]], "relaxed_in": "r²SCAN+rVV10", "starting_structure": "a calculated one from the Alexandria database"}, "ground_state": {"method": "r²SCAN+rVV10", "program": "dft", "energy_above_hull_meV_per_atom": 46, "magnetic_order": "ferromagnetic", "kind_of_order_is_decided_in_this_method": false}, "notes_on_the_results": {"notes": ["In 10²¹ V/m², Vzz comes out as +14.0 (asymmetry 0.09) at Np. That isn't given as a value, since the f shell may be partly filled, and this calculation can't be relied on for which of its orbitals are filled.", "By Löwdin's projections, V's d orbitals hold 3.67 electrons, and dxy + dx²−y² − (dxz + dyz)/2 − dz² is −0.11, with z along the axis of Vzz. These counts move charge from anions to cations, so they compare only between sites with like neighbours, and to about 0.03 electron. A positive imbalance makes Vzz more positive, but uneven p orbitals, which aren't counted, often outweigh it.", "The remaining notes are on the crystal's structure and ground state.", "The magnetic order is undecided, since the lowest states are too close to rank with confidence."]}, "run_times": {"this_property": ["r²SCAN+rVV10 single point with electric field gradients (11 atoms, 192 k-points, spin-polarised): 46 s on 16 vCPUs (AMD EPYC).", "r²SCAN+rVV10 single point (11 atoms, 192 k-points, spin-polarised): 1.8 min on 16 vCPUs (Intel Xeon).", "Together these used 41 vCPU-minutes."]}}